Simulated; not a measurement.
{"formula": "NaLuS2", "space_group": "R-3m", "property": "point defect", "of": {"defect": "interstitial H"}, "method": {"name": "HSE06 supercell at one k-point, with the atoms held where r²SCAN left them after a search in PBEsol, and corrected for its size", "program": "VASP 6.6.1, with our DFT code for the band gap and the permittivities, and pydefect 0.10.1 for the correction", "known_error": "Hydrogen's levels were 0.09 eV from measured ones on average in eight semiconductors, though in wide gaps it came out deep where a shallow state is also seen."}, "notes": ["Charges from +1 to −1 were calculated, in a supercell of 48 atoms whose images lie 10.4 Å apart. There, at one mean-value k-point, away from Γ, VASP relaxed ten defect structures with PBEsol, and then, with r²SCAN, the best at each charge that the defect held. A relaxation stops, often at its first step in the second functional, once it is predicted to gain under 4 meV more in the first or 8 meV in the second, and that gain is counted. One that runs out of steps may have up to 50 meV left. The size correction (after Kumagai and Oba) uses a static permittivity of 8.2 to 14.1 by axis.", "Only its likeliest places were calculated, so a lower one may have been missed. Only the nearest neighbours are listed, so longer bonds may be left out.", "The remaining notes are on the crystal's structure and ground state.", "The gap in r²SCAN is typically 20 to 30% too narrow, by our tests."], "caution": "Some of these results are doubtful; see the notes after them.", "values": {"host_band_gap_eV": 3.28, "stable_charges": [1, -1], "transition_levels": [{"charges": "+1/-1", "above_valence_band_eV": 2.12, "below_conduction_band_eV": 1.15}]}, "structure": {"cell": {"a": 3.886, "c": 19.825}, "sites": [["Na", "3a", 0, 0, 0], ["Lu", "3b", 0, 0, 0.5], ["S", "6c", 0, 0, 0.2414]], "relaxed_in": "r²SCAN", "starting_structure": "a measured one from the Crystallography Open Database"}, "ground_state": {"method": "r²SCAN", "program": "our DFT code", "energy_above_hull_meV_per_atom": 0, "magnetic_order": "none"}, "notes_on_the_results": {"notes": ["VASP then ran HSE06 on four of the defect's structures and on the perfect cell, with the atoms held. Those are the states that were stable in r²SCAN or might become so, and the hybrid hasn't tested any other charge. The valence-band top is the perfect cell's highest level, moved by r²SCAN's step from its k-point to the true top, and the gap of 3.3 eV is HSE06's by our DFT code.", "As the Fermi level rises through the gap, the defect's charge goes from +1 to −1. (+1/−1) lies 2.12 eV above the valence-band top and 1.15 eV below the conduction-band bottom. It takes more than one electron at once (negative U), and there the charge 0 lies 0.77 eV higher.", "Counting from the valence-band top, the study from r²SCAN's energies, in the same gap, has (+1/−1) at 2.07 eV.", "At a charge of +1, it has 1 S at 1.35 Å. At a charge of −1, it has 3 Lu at 2.14 Å, 4 S at 2.48 to 2.56 Å and 1 Na at 2.55 Å.", "HSE06 often makes so wide a gap too narrow, by a few tenths of an eV or, in the widest, by over 2 eV, so levels may lie further from one edge or both than is given, and one just inside the true gap may be missed."]}, "run_times": {"this_property": ["Our DFT code, r²SCAN single point (4 atoms, 108 k-points): 4 s on 4 vCPUs (Intel Xeon).", "Our DFT code, HSE06 single point (4 atoms, 108 k-points): 8 s on 16 vCPUs (AMD EPYC).", "Our DFT code, r²SCAN single point with band energies (4 atoms, 256 k-points, bands at 4 k-points): 8 s on 4 vCPUs (Intel Xeon).", "Our DFT code, r²SCAN DFPT Γ-point phonons, permittivity and Born charges with their ground state (4 atoms, 108 k-points, further k-points of its own for the field's response): 42 s on 4 vCPUs (Intel Xeon).", "pydefect, finite-size charge corrections, 16 runs: 2 to 5 s each on 4 vCPUs, summing to 40 s.", "Its runs, timed or not, include those on the perfect crystal, and the semilocal search for the defect's structures."]}}